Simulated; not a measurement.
{"material": "Hf0.5Zr0.5O2 with Ni on 6.25% of the cation sites and compensating vacancies on 3.12% of the O sites, stress-free", "series": ["Hf0.5Zr0.5O2 with 2 X on cation sites and 2 anion vacancies, in a cell of 32 formula units, stress-free: the element X changes", "Fluorite oxides with 2 Ni on cation sites and 2 anion vacancies, in a cell of 32 formula units, stress-free: the host changes", "Hf0.5Zr0.5O2 with n Ni on cation sites and n anion vacancies, in a cell of 32 formula units, stress-free: the number n changes"], "method": "Plane-wave PAW DFT in our DFT code, with static nuclei, in a neutral periodic cell of 32 formula units, Hf15Zr15Ni2O62. Structures were searched with the learned potential PET-MAD, which also proposed the steps, and relaxed on r²SCAN+rVV10's forces at the k-point (¼, ¼, ¼). Values in r²SCAN, PBEsol and LDA are each relaxed again in that functional, on its own lattice, and HSE06's are single points on the r²SCAN+rVV10 structures. Energies, gaps and charges are taken on four k-points that include Γ, after a search for lower electronic states, which also tries spin in the main method, and in the others if the gap is narrow. A gap is between the last filled and the first empty level there, a defect's included. The smooth cutoff is centred at 570 eV, or 510 eV in HSE06. The cell's edges are free and its angles held, but for the monoclinic phase's own. The polar phase's long axis is a, its polar and spacer layers alternate along b, and its polar axis is c. Space groups are those of the pure oxides. Each phase was tested for a plateau by relaxing its atoms further, towards 0.001 eV/Å, and then its cell if they moved, and any fall of over 0.5 meV per formula unit was kept. The cations are in one fixed quasi-random arrangement. The moments of Ni start high and parallel, and there is no Hubbard U. The search for lower states seldom changes that order, though opposed moments can lie lower, and by unlike amounts in different structures. Coordinations are Hoppe's effective ones, with their weighted bond lengths. PET-MAD tried each compensating vacancy or guest anion on each site in turn, separately in each stress-free phase. With several such vacancies that reaches only a few of their arrangements, so a phase's lowest one may lie several to tens of meV per formula unit under the one that is given. The search for the tetragonal phase leans against forms in which Hf and Zr lose their eighth bond, and of two searches for a sevenfold phase, one that keeps it whole is preferred to one that half collapses. Two cells' levels are lined up by the mean electrostatic potential at their O atoms. There is no vibrational, surface or interface energy.", "known_errors": ["The checks against measurements give mean differences, for r²SCAN+rVV10 unless another method is named. Our marks were set beforehand. A value's is in brackets, and changes between compositions or stresses have to be within 50% of their size, with 80% going the right way.", "The polar phase's lattice constants, against measured ones of HfO2 with Ce, Y or Zr and of ZrO2: 0.6% off on 16 values (mark 1%). This met our marks.", "The HSE06 gap, against a film of Hf0.5Zr0.5O2: 6% too high on 1 value (mark 10%). This met our marks.", "The tetragonal phase's energy over the monoclinic's at 0 K, against the heats of that change in hot HfO2 and ZrO2: 28% too high on 2 values (mark 30%); the change is 98% off. This missed our marks.", "Whether the dopants with which one lab found a high remanent polarisation (Y, La, Sr, Ba, Nd, Sm and Er) favour polar over monoclinic HfO2, at 6.25%, more than those with a low one (Al, Ga, In, Mg, Co and Ni): 42 of 42 pairs go the right way. This met our marks. The order within either group wasn't tested.", "Which way HfO2's phases move with more Y, Sr, Ba, Mg or Ce, against experiment: 5 of 6 go the right way. This met our marks. The wrong one is Mg's.", "Other dopants weren't checked, nor the effects of vacancies or strain.", "VASP's r²SCAN+rVV10 differs by 6% on 23 energies (of 36 meV per formula unit on average).", "In undoped crystals, on 33 energies (of 47 meV per formula unit on average), the differences from the RPA are 6% for r²SCAN+rVV10, 33% for r²SCAN, 13% for PBEsol, 35% for LDA and 50% for HSE06.", "A doped cell's stress-free phases are searched twice, the second time harder. So a lower form may remain.", "Another quasi-random arrangement of the dopants changed 84 energies between phases by 24% on average, and 28 meV per formula unit at most."], "energy_over_the_polar_phase_meV_per_formula_unit": {"monoclinic (P2₁/c)": {"r²SCAN+rVV10": -36.9, "r²SCAN": -52.7, "PBEsol": -54.0, "HSE06": -64.5, "methods_agree_on_the_sign": "yes"}, "antipolar orthorhombic (Pbca)": {"r²SCAN+rVV10": -9.6, "r²SCAN": -5.9, "PBEsol": -5.7, "HSE06": -2.1, "methods_agree_on_the_sign": "yes"}, "tetragonal (P4₂/nmc)": {"r²SCAN+rVV10": 2.4, "r²SCAN": 6.0, "PBEsol": 1.0, "HSE06": 6.8, "methods_agree_on_the_sign": "no"}}, "lowest_of_these": {"r²SCAN+rVV10": "monoclinic", "r²SCAN": "monoclinic", "PBEsol": "monoclinic", "LDA": "monoclinic", "HSE06": "monoclinic"}, "r²SCAN+rVV10_over_the_polar_phase_in_two_other_quasi_random_arrangements_searched_once_meV_per_formula_unit": [{"monoclinic": -19.9, "antipolar": -22.9, "tetragonal": 7.2}, {"monoclinic": -34.5, "antipolar": 2.5, "tetragonal": -5.3}], "changes": {"from": "Hf0.5Zr0.5O2, stress-free", "the monoclinic (P2₁/c) phase's energy over the polar phase's, in meV per formula unit": {"r²SCAN+rVV10": 2.0, "r²SCAN": 3.0, "PBEsol": 2.4, "HSE06": 1.1, "methods_agree_on_the_sign": "too close to tell"}, "the antipolar orthorhombic (Pbca) phase's energy over the polar phase's, in meV per formula unit": {"r²SCAN+rVV10": 7.2, "r²SCAN": 7.1, "PBEsol": 8.3, "LDA": 9.0, "HSE06": 8.4, "methods_agree_on_the_sign": "yes"}, "the tetragonal (P4₂/nmc) phase's energy over the polar phase's, in meV per formula unit": {"r²SCAN+rVV10": -51.5, "r²SCAN": -50.4, "PBEsol": -49.5, "HSE06": -47.4, "methods_agree_on_the_sign": "yes"}, "the polar phase's gap, in eV": {"r²SCAN+rVV10": -2.12, "r²SCAN": -2.08, "PBEsol": -3.14, "LDA": -3.48, "HSE06": -1.2, "methods_agree_on_the_sign": "yes"}, "the polar phase's last filled and first empty levels, in eV": {"HSE06": [0.49, -0.7]}}, "phases": {"polar orthorhombic (Pca2₁)": {"search": "PET-MAD relaxed 171 starts, of which 170 kept this phase, and r²SCAN+rVV10 refined 14.", "r²SCAN+rVV10": {"a_b_c_A": [5.226, 5.039, 5.076], "volume_per_cation_site_A3": 33.41, "by_element": {"Ni": {"coordination": 4.9, "bond_A": 2.045, "bader_charge_e": 1.3}, "Hf": {"coordination": 6.6, "bond_A": 2.123, "bader_charge_e": 2.72}, "Zr": {"coordination": 6.6, "bond_A": 2.14, "bader_charge_e": 2.69}, "O": {"coordination": 3.4, "bond_A": 2.126, "bader_charge_e": -1.35}}, "mean_anion_shifts_from_fluorite_A": {"tetragonal_along_a": 0.318, "polar_along_c": 0.242, "antipolar_along_c": 0.255}, "moment_muB": 4.0, "rms_shift_from_the_pure_phase_A": 0.15}, "r²SCAN": {"a_b_c_A": [5.242, 5.051, 5.089]}, "PBEsol": {"a_b_c_A": [5.22, 5.031, 5.068]}, "LDA": {"a_b_c_A": [5.172, 4.993, 5.026]}, "gap_eV": {"r²SCAN+rVV10": 2.46, "r²SCAN": 2.5, "PBEsol": 0.89, "LDA": 0.57, "HSE06": 4.52}, "lowest_sites_found": [{"what": "anion vacancy", "bonded_sites": ["Hf", "Ni", "Zr"], "nearest_dopant_A": 2.2, "nearest_vacancy_A": 3.0}, {"what": "anion vacancy", "bonded_sites": ["Hf", "Ni", "Zr"], "nearest_dopant_A": 2.0, "nearest_vacancy_A": 3.0}]}, "monoclinic (P2₁/c)": {"search": "PET-MAD relaxed 171 starts, of which 171 kept this phase, and r²SCAN+rVV10 refined 12.", "r²SCAN+rVV10": {"a_b_c_A": [5.281, 5.117, 5.18], "angles_deg": [90.0, 90.0, 99.4], "volume_per_cation_site_A3": 34.53, "by_element": {"Ni": {"coordination": 5.3, "bond_A": 2.051, "bader_charge_e": 1.3}, "Hf": {"coordination": 6.6, "bond_A": 2.123, "bader_charge_e": 2.72}, "Zr": {"coordination": 6.5, "bond_A": 2.129, "bader_charge_e": 2.67}, "O": {"coordination": 3.4, "bond_A": 2.124, "bader_charge_e": -1.35}}, "moment_muB": 4.0}, "r²SCAN": {"a_b_c_A": [5.31, 5.138, 5.181], "angles_deg": [90.0, 90.0, 99.6]}, "PBEsol": {"a_b_c_A": [5.284, 5.116, 5.169], "angles_deg": [90.0, 90.0, 99.8]}, "LDA": {"a_b_c_A": [5.232, 5.071, 5.134], "angles_deg": [90.0, 90.0, 99.8]}, "gap_eV": {"r²SCAN+rVV10": 2.19, "r²SCAN": 2.21, "PBEsol": 0.66, "LDA": 0.39, "HSE06": 4.42}, "last_filled_and_first_empty_levels'_shifts_from_the_polar_phase_eV": {"HSE06": [0.0, -0.1]}, "lowest_sites_found": [{"what": "anion vacancy", "bonded_sites": ["Hf", "Ni", "Zr"], "nearest_dopant_A": 2.1, "nearest_vacancy_A": 2.8}, {"what": "anion vacancy", "bonded_sites": ["Hf", "Ni", "Zr"], "nearest_dopant_A": 2.0, "nearest_vacancy_A": 2.8}]}, "antipolar orthorhombic (Pbca)": {"search": "PET-MAD relaxed 171 starts, of which 171 kept this phase, and r²SCAN+rVV10 refined 18.", "r²SCAN+rVV10": {"a_b_c_A": [5.219, 5.004, 5.081], "volume_per_cation_site_A3": 33.17, "by_element": {"Ni": {"coordination": 4.9, "bond_A": 2.061, "bader_charge_e": 1.29}, "Hf": {"coordination": 6.6, "bond_A": 2.121, "bader_charge_e": 2.72}, "Zr": {"coordination": 6.7, "bond_A": 2.145, "bader_charge_e": 2.69}, "O": {"coordination": 3.4, "bond_A": 2.129, "bader_charge_e": -1.35}}, "moment_muB": 4.0}, "r²SCAN": {"a_b_c_A": [5.229, 5.018, 5.095]}, "PBEsol": {"a_b_c_A": [5.212, 4.997, 5.073]}, "LDA": {"a_b_c_A": [5.171, 4.957, 5.03]}, "gap_eV": {"r²SCAN+rVV10": 2.44, "r²SCAN": 2.49, "PBEsol": 1.0, "LDA": 0.62, "HSE06": 4.45}, "last_filled_and_first_empty_levels'_shifts_from_the_polar_phase_eV": {"HSE06": [-0.15, -0.23]}, "lowest_sites_found": [{"what": "anion vacancy", "bonded_sites": ["Hf", "Ni", "Zr"], "nearest_dopant_A": 2.0, "nearest_vacancy_A": 6.5}, {"what": "anion vacancy", "bonded_sites": ["Hf", "Hf", "Ni"], "nearest_dopant_A": 2.0, "nearest_vacancy_A": 6.5}]}, "tetragonal (P4₂/nmc)": {"search": "PET-MAD relaxed 179 starts, of which 179 kept this phase, and r²SCAN+rVV10 refined 15.", "r²SCAN+rVV10": {"a_b_c_A": [5.15, 5.067, 5.057], "volume_per_cation_site_A3": 32.99, "by_element": {"Ni": {"coordination": 4.9, "bond_A": 2.037, "bader_charge_e": 1.31}, "Hf": {"coordination": 6.5, "bond_A": 2.125, "bader_charge_e": 2.73}, "Zr": {"coordination": 6.8, "bond_A": 2.156, "bader_charge_e": 2.69}, "O": {"coordination": 3.4, "bond_A": 2.136, "bader_charge_e": -1.35}}, "moment_muB": 4.0, "rms_shift_from_the_pure_phase_A": 0.24, "share_of_Hf_and_Zr_with_eight_bonds_of_those_that_vacancies_allow": 0.76}, "r²SCAN": {"a_b_c_A": [5.171, 5.086, 5.082]}, "PBEsol": {"a_b_c_A": [5.143, 5.059, 5.053]}, "LDA": {"a_b_c_A": [5.083, 5.018, 5.008]}, "gap_eV": {"r²SCAN+rVV10": 2.83, "r²SCAN": 2.74, "PBEsol": 1.21, "LDA": 0.95, "HSE06": 4.94}, "last_filled_and_first_empty_levels'_shifts_from_the_polar_phase_eV": {"HSE06": [0.01, 0.43]}, "lowest_sites_found": [{"what": "anion vacancy", "bonded_sites": ["Hf", "Ni", "Zr", "Zr"], "nearest_dopant_A": 2.1, "nearest_vacancy_A": 5.7}, {"what": "anion vacancy", "bonded_sites": ["Hf", "Hf", "Ni", "Zr"], "nearest_dopant_A": 2.1, "nearest_vacancy_A": 5.7}]}, "non-polar orthorhombic (Pbcn)": {"search": "PET-MAD relaxed 331 starts, of which 189 kept this phase, and r²SCAN+rVV10 refined 17.", "not_found": "In r²SCAN+rVV10 it relaxed to a structure nearer to the tetragonal phase. It ended 0.35 Å rms from the pure tetragonal phase, with 5 atoms over 0.7 Å from its sites, and 15% of the way to the antipolar phase. That end lies at +17.1 meV per formula unit from the polar phase."}}, "r²SCAN+rVV10_structure_of_the_polar_phase": {"cell_A": [[10.451, 0.0, 0.0], [0.0, 10.077, 0.0], [0.0, 0.0, 10.151]], "fractional_positions": {"Ni": "0.0231 0.0423 0.9920; 0.2320 0.4877 0.2742", "Hf": "0.0169 0.0092 0.4941; 0.9840 0.2413 0.7485; 0.0173 0.5020 0.4994; 0.9749 0.7220 0.2582; 0.2685 0.2416 0.5056; 0.2643 0.7352 0.4873; 0.4850 0.2473 0.2531; 0.4840 0.2413 0.7512; 0.5075 0.5118 0.9986; 0.5151 0.5092 0.4995; 0.4765 0.7352 0.2461; 0.7375 0.0122 0.7460; 0.7698 0.2420 0.9975; 0.7675 0.2393 0.4962; 0.7489 0.7408 0.0128", "Zr": "0.9909 0.2422 0.2452; 0.0197 0.5143 0.0041; 0.9926 0.7384 0.7355; 0.2522 0.0154 0.2562; 0.2307 0.0078 0.7556; 0.2662 0.2479 0.0070; 0.2342 0.5070 0.7468; 0.2576 0.7449 0.9964; 0.5180 0.0096 0.9970; 0.5186 0.0084 0.4990; 0.4795 0.7428 0.7454; 0.7409 0.0100 0.2414; 0.7295 0.5003 0.2509; 0.7347 0.5072 0.7560; 0.7618 0.7433 0.5030", "O": "0.1392 0.1201 0.1293; 0.1224 0.1453 0.3772; 0.1330 0.1416 0.6255; 0.1209 0.1625 0.8750; 0.0707 0.4121 0.1756; 0.1837 0.4071 0.4481; 0.0643 0.4110 0.6819; 0.1864 0.4178 0.9342; 0.1018 0.6889 0.1110; 0.1162 0.6346 0.3706; 0.1334 0.6447 0.6177; 0.1152 0.6417 0.8664; 0.1695 0.8978 0.4031; 0.0675 0.9081 0.6653; 0.1521 0.9058 0.9195; 0.3967 0.1065 0.1290; 0.3720 0.1086 0.3804; 0.3866 0.1051 0.6283; 0.3655 0.1077 0.8795; 0.3151 0.3314 0.1897; 0.4369 0.3375 0.4370; 0.3165 0.3366 0.6849; 0.4336 0.3410 0.9302; 0.3798 0.6156 0.1147; 0.3685 0.6016 0.3706; 0.3812 0.6066 0.6191; 0.3639 0.6086 0.8692; 0.3139 0.8483 0.1691; 0.4248 0.8463 0.4168; 0.3141 0.8431 0.6672; 0.4232 0.8505 0.9173; 0.6397 0.1437 0.1228; 0.6214 0.1430 0.3722; 0.6346 0.1464 0.6234; 0.6181 0.1451 0.8735; 0.5624 0.4112 0.1781; 0.6812 0.4076 0.4311; 0.5659 0.4128 0.6853; 0.6838 0.4157 0.9349; 0.6270 0.6406 0.1290; 0.6137 0.6459 0.3762; 0.6340 0.6423 0.6281; 0.6098 0.6479 0.8793; 0.5806 0.8958 0.1662; 0.6833 0.9077 0.4216; 0.5721 0.9073 0.6735; 0.6946 0.9096 0.9239; 0.8920 0.1122 0.1161; 0.8714 0.1028 0.3694; 0.8841 0.1063 0.6186; 0.8660 0.1106 0.8673; 0.8163 0.3358 0.1803; 0.9328 0.3379 0.4261; 0.8146 0.3412 0.6754; 0.9272 0.3557 0.9202; 0.8699 0.5973 0.1305; 0.8642 0.6018 0.3792; 0.8853 0.6035 0.6276; 0.8682 0.6482 0.8829; 0.8467 0.8507 0.1595; 0.9288 0.8404 0.4234; 0.8229 0.8441 0.6798"}}, "notes_on_the_results": {"doubts": ["Of the Hf and Zr that could have eight bonds in the tetragonal cell, fewer keep them in r²SCAN (49%) than in r²SCAN+rVV10 (76%). So that cell has distorted there, and part of the difference between the functionals is one of structure."]}, "run_times": ["one phase's search with PET-MAD, and its r²SCAN+rVV10 relaxations in our DFT code, 20 runs (94 atoms): 1,561 to 8,557 s each on 8 vCPUs (AMD EPYC, Intel Xeon).", "tighter r²SCAN+rVV10 relaxations of the phases in our DFT code, 12 runs (94 atoms): 101 to 636 s each on 8 vCPUs (AMD EPYC, Intel Xeon).", "r²SCAN+rVV10 single points in our DFT code, with a search for lower electronic states and Bader charges (94 atoms): 2,527 s on 8 vCPUs (Intel Xeon).", "the phases, bands and saddle relaxed again in r²SCAN, in our DFT code, with steps from PET-MAD (94 atoms): 16,532 s on 8 vCPUs (Intel Xeon).", "tighter r²SCAN relaxations of the phases in our DFT code (94 atoms): 547 s on 8 vCPUs (AMD EPYC).", "r²SCAN single points in our DFT code, with a search for lower electronic states (94 atoms): 7,842 s on 8 vCPUs (Intel Xeon).", "the phases, bands and saddle relaxed again in PBEsol, in our DFT code, with steps from PET-MAD (94 atoms): 6,982 s on 8 vCPUs (Intel Xeon).", "tighter PBEsol relaxations of the phases in our DFT code (94 atoms): 307 s on 8 vCPUs (Intel Xeon).", "PBEsol single points in our DFT code, with a search for lower electronic states (94 atoms): 1,242 s on 8 vCPUs (Intel Xeon).", "the phases, bands and saddle relaxed again in LDA, in our DFT code, with steps from PET-MAD (94 atoms): 9,686 s on 8 vCPUs (Intel Xeon).", "tighter LDA relaxations of the phases in our DFT code (94 atoms): 286 s on 8 vCPUs (Intel Xeon).", "LDA single points in our DFT code, with a search for lower electronic states (94 atoms): 911 s on 8 vCPUs (AMD EPYC).", "HSE06 single points in our DFT code, with a search for lower electronic states (94 atoms): 11,756 s on 16 vCPUs (Intel Xeon).", "r²SCAN+rVV10 single points in our DFT code, with a search for lower electronic states, 2 runs (94 atoms): 282 to 630 s each on 16 vCPUs (AMD EPYC 9755, AMD EPYC 9R45)."]}